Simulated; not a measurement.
{"formula": "Zr3BS2", "space_group": "C2/m", "property": "band gap", "method": {"name": "HSE06, without phonons or spin–orbit coupling", "program": "dft", "known_error": "In our tests HSE06 closed several narrow gaps, of up to 0.3 eV, and an optical one of 0.75 eV. A zero can also be false where the real crystal has a lower symmetry."}, "notes": ["The calculation keeps the crystal's symmetry, so it could miss a gap that needs orbitals or charges to order, or atoms to pair."], "structure": {"cell": {"a": 6.266, "b": 10.831, "c": 6.408, "beta": 108.82}, "sites": [["Zr", "4i", 0.2915, 0, 0.7872], ["Zr", "8j", 0.2475, 0.3195, 0.7855], ["B", "4g", 0, 0.3325, 0], ["S", "2a", 0, 0, 0], ["S", "2d", 0, 0.5, 0.5], ["S", "4h", 0, 0.1614, 0.5]], "relaxed_in": "r²SCAN", "starting_structure": "a calculated one from the Alexandria database"}, "values": {"band_gap_eV": 0.0}, "ground_state": {"method": "r²SCAN", "program": "dft", "energy_above_hull_meV_per_atom": 32, "band_gap_eV": 0.0, "magnetic_order": "none"}, "notes_on_the_results": {"notes": ["The valence and conduction bands overlap, by at least 0.62 eV."]}, "run_times": {"this_property": ["HSE06 single point with band energies (12 atoms, 84 k-points, bands at 9 k-points): 51 s on 16 vCPUs (AMD EPYC)."]}}